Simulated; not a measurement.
{"formula": "Hg3In2Se5S", "space_group": "R3", "property": "Bader charges", "method": {"name": "r²SCAN+rVV10, with Bader's analysis of the density", "program": "our DFT code", "known_error": "In our tests on over 100 crystals, our DFT code's and VASP's mean charges of an element differed by 0.01 e in the median, and by about 0.3 e at most, in perchlorates, where our DFT code's match a calculation with all the electrons."}, "notes": ["Sites are numbered by element in the order of the structure's list, and are given only where an element's atoms differ by 0.05 e or more.", "A Bader charge is not an oxidation state: in a salt it's usually smaller, and in an alloy it also counts how the atoms share the space.", "Our own script averages the atoms' charges, and gives any maximum of the density on a bond between two like atoms of a non-metal or metalloid to those atoms.", "The values leave out spin–orbit coupling.", "The remaining notes are on the crystal's structure and ground state.", "Without spin–orbit coupling, a narrow gap in r²SCAN+rVV10 of a compound of Sb, Te, Hg or Tl can be too wide as well as too narrow."], "values": {"mean_charges_e": {"Hg": 0.44, "In": 1.16, "Se": -0.58, "S": -0.76}, "charges_of_unlike_sites_e": {"In1": 1.19, "In2": 1.13, "Se1": -0.33, "Se2": -0.63, "Se3": -0.64}, "mean_basin_volumes_Å3": {"Hg": 25.8, "In": 21.1, "Se": 32.2, "S": 27.9}}, "structure": {"cell": {"a": 7.231, "c": 20.436}, "sites": [["Hg", "9b", 0.0098, 0.3073, 0], ["In", "3a", 0, 0, 0.5008], ["In", "3a", 0, 0, 0.8341], ["Se", "3a", 0, 0, 0.0664], ["Se", "3a", 0, 0, 0.7076], ["Se", "9b", -0.0007, 0.3083, 0.2053], ["S", "3a", 0, 0, 0.3788]], "relaxed_in": "r²SCAN+rVV10", "starting_structure": "a calculated one, made by putting other elements into a structure from the Materials Project or the Crystallography Open Database and relaxing it with the learned potential PET-OMat"}, "ground_state": {"method": "r²SCAN+rVV10", "program": "our DFT code", "energy_above_hull_meV_per_atom": 34, "magnetic_order": "none"}, "run_times": {"this_property": ["Our DFT code, r²SCAN+rVV10 single point with Bader charges (11 atoms, 5×5×5 k-mesh): 46 s on 4 vCPUs (Intel Xeon)."]}}